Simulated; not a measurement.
{"formula": "Co2PaOsO8", "space_group": "Cmmm", "property": "band gap", "method": {"name": "HSE06, without phonons or spin–orbit coupling", "program": "dft", "known_error": "In our tests on 44 magnetic insulators of 3d metals, HSE06 missed the measured gap, mostly an edge of absorption, by 0.7 eV on average, and was usually too wide."}, "notes": ["Whether the gap is direct is judged in the zone of the magnetic cell, which is twice as large as the crystal's primitive cell and folds its bands.", "Spin–orbit coupling, which is left out, may narrow this gap, as it does those of UO₃'s forms by 0.4 to 1.0 eV (Wei et al., 2025).", "Without it, HSE06's gaps for four of those are 0.3 to 1.3 eV wider than the measured ones.", "An atomic sphere holds only a third to three quarters of a 4d or 5d ion's spin.", "The remaining notes are on the crystal's structure and ground state.", "Few compounds of Pa have been made, so a missing competing phase is likelier than usual.", "The magnetic orders were compared without spin–orbit coupling, which is strong on Os, and can change which is lowest.", "r²SCAN+U can choose the wrong magnetic order, or give one to a crystal that really has none."], "caution": "Some of these results are doubtful; see the notes after them.", "structure": {"cell": {"a": 6.512, "b": 6.571, "c": 6.581}, "sites": [["Co", "4k", 0, 0, 0.2625], ["Pa", "2b", 0.5, 0, 0], ["Os", "2c", 0.5, 0, 0.5], ["O", "4g", 0.1913, 0, 0], ["O", "4h", 0.2209, 0, 0.5], ["O", "8n", 0, 0.3034, 0.2822]], "relaxed_in": "r²SCAN+U (U = 2.3 eV on Co)", "starting_structure": "a calculated one from the Alexandria database"}, "values": {"band_gap_eV": 1.11, "gap_type": "indirect", "least_direct_gap_eV": 1.35, "band_gap_with_spin_orbit_eV": null, "sizes_of_the_largest_moments_within_atomic_spheres_μB": {"Co": 2.55, "Os": 0.39}}, "ground_state": {"method": "r²SCAN+U", "program": "dft", "energy_above_hull_meV_per_atom": 60, "band_gap_eV": 0.23, "band_gap_with_spin_orbit_eV": 0.18, "magnetic_order": "antiferromagnetic"}, "notes_on_the_results": {"notes": ["HSE06 can hold up moments and open a false gap in a compound of a 4d or 5d metal that is really a metal, as many ruthenates and molybdates are.", "HSE06 with spin–orbit coupling isn't set up here for magnets. The change that the coupling makes in r²SCAN+U would leave a gap of 1.06 eV, but what it does to this partly filled shell there needn't hold in HSE06."]}, "run_times": {"this_property": ["HSE06 single point with band energies, 2 runs (24 atoms, 32 k-points, bands at 4 k-points, spin-polarised): 8.2 to 8.6 min each on 16 vCPUs (Intel Xeon)."]}}